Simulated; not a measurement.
{"material": "amorphous Sc₂O₃", "defect": "F in place of O", "method": "These results are calculated by density functional theory, in the hybrid HSE06 unless a key names another functional. The film is modelled by 6 periodic cells, with no surface, which were chosen from 11 for a low energy and a wide gap. First the learned potential PET-MAD-S 1.6 quenched them from the melt at about 300 K/ps, with springs to keep hot anions from pairing. r²SCAN then aged each by keeping whichever of over 100 local disturbances lowered it, and r²SCAN+rVV10 relaxed it to zero stress. Plain r²SCAN then relaxed its atoms once more. Each site is a random O atom of a cell. The film only relaxes about the defect, and isn't melted or annealed with it, so an impurity that was there during growth may be bonded otherwise. Our plane-wave PAW DFT code relaxed each charge at fixed volume and spin, first in r²SCAN (500 eV) from distorted starts and from the neighbouring charges' structures, and then in HSE06 (450 eV) from the best of those, at Γ. Spin–orbit coupling and zero-point motion are left out. Charged cells have Kumagai and Oba's correction, and vertical levels that of Gake et al., both in our own code, with the film's dielectric constants from perturbation theory in r²SCAN, at Γ in one to three of its cells.", "known_error": "In our tests, mostly on vacancies, H and main-group guests in oxides and nitrides, a site's thermodynamic level in HSE06 moved by 0.05 eV in VASP at the same structures (root mean square), by 0.2 in a cell four times as large, and by 0.2 with 60% more starts, which moved a mean of six sites by 0.1. Most hardly moved, and a few by 1 eV or more. Those starts moved HSE06's vertical levels by 0.4 eV, and formation energies in both HSE06 and r²SCAN by 0.2, apart from two sites in Si₃N₄. Where we compared them, HSE06's gaps of such cells lay from about 1.5 eV under measured ones (SiO₂ and AlN) to about 1 over (Nb₂O₅), so whether a level near an edge is in a real film's gap isn't settled.", "check_against_measurements": "In HSE06, eleven vertical levels in amorphous oxides were 0.9 eV from measured absorption, photoemission and detrapping energies (root mean square), which misses our bar of 0.6, though an absorption also has the attraction that these leave out. The error in a change was 1.2 eV, against 2.1 for predicting none. HSE06's thermodynamic levels in two silicate glasses failed against redox potentials in melts: under 80% of pairs were in order, and changes were worse than predicting none. A melt compensates each charge and these cells don't, and the errors follow the defect's charge, by about 1 eV for each unit.", "definitions": "A level is the Fermi level at which two relaxed charges are equal in energy, whatever barrier lies between them. A vertical level keeps the atoms of its first charge, and has no attraction between electron and hole. Each method's edges are its own highest filled and lowest empty levels of the same cell with nothing added. They can be tail states, and they and the film's own traps can lie on the miscoordinated atoms that a fast quench leaves. U is the level at which a charge gains an electron less that at which it loses one. It is given only at sites where every carrier is on or beside the defect, so its mean needn't be the difference of the mean levels. A carrier counts as spread if under about half of it lies in a sphere of 15 atoms' volume. So small a cell can't hold a shallow, hydrogen-like state. A state with no unpaired electron is spin-restricted. Each method has its own state of each charge, which is the lowest that it found, except that one with a spread carrier has to be 0.7 eV lower to count, and one with a carrier trapped elsewhere 0.5 eV. Charges that weren't tried can be lower, as the film itself can trap further carriers. A bond is any contact within 0.45 Å of the covalent radii's sum that no third atom bridges at over 80°. Formation energies have the Fermi level at the method's own valence edge, and exchange atoms with F₂ molecules and O₂ molecules. They leave out what the glass itself gained, where undoing the defect shows a gain. An atom's spin or share is that in its Voronoi cell.", "charges_tried": ["+1", "0", "−1"], "site": "6 of 6", "place_angstrom": [5.63, 8.47, 4.0], "bonds_of_the_O_that_was_there_in_r2scan": "Sc at 1.95, Sc at 1.97, Sc at 2.07 Å", "the_host_cells_atoms_by_number_of_bonds_in_r2scan": {"O": {"3": 11, "4": 47, "5": 5}, "Sc": {"5": 11, "6": 26, "7": 5}}, "structure_before_relaxing_made_from_the_r2scan_host": {"lattice_angstrom": [[10.749, 0.004, 0.119], [0.006, 10.828, -0.389], [0.119, -0.389, 11.073]], "positions_angstrom": {"O1": [7.87, 3.09, 1.65], "O2": [8.05, 6.37, 4.39], "O3": [10.41, 5.9, 5.78], "O4": [9.61, 8.1, 2.52], "O5": [0.47, 0.42, 10.65], "O6": [5.82, 0.09, 9.94], "O7": [10.68, 8.54, 6.09], "O8": [8.49, 8.98, 4.66], "O9": [9.65, 0.44, 4.93], "O10": [7.33, 9.63, 2.13], "O11": [8.49, 6.71, 7.61], "O12": [3.04, 10.02, 10.82], "O13": [5.06, 10.69, 5.31], "O14": [1.41, 7.15, 3.74], "O15": [2.46, 1.36, 5.03], "O16": [10.0, 0.78, 2.23], "O17": [8.26, 1.19, 7.16], "O18": [8.86, 2.32, 9.85], "O19": [8.72, 3.81, 4.57], "O20": [0.76, 10.02, 3.03], "O21": [8.19, 4.95, 10.36], "O22": [0.47, 8.38, 8.57], "O23": [3.87, 9.91, 2.3], "O24": [2.87, 8.77, 5.28], "O25": [8.31, 9.67, 8.05], "O26": [4.74, 6.94, 1.35], "O27": [3.66, 5.22, 3.93], "O28": [10.45, 9.1, -0.01], "O29": [10.24, 5.45, 3.1], "O30": [7.9, 7.93, 10.43], "O31": [3.59, 4.81, 8.78], "O32": [10.65, 6.36, 0.24], "O33": [5.71, 0.81, 1.76], "O34": [0.77, 2.86, 8.81], "O35": [5.37, 4.53, 0.22], "O36": [4.52, 6.53, 6.08], "O37": [5.31, 8.5, 7.76], "O38": [2.96, -0.4, 8.24], "O39": [6.33, 2.83, 9.13], "O40": [6.06, 6.21, 9.04], "O41": [3.1, 2.01, 10.81], "O42": [4.62, 3.0, 5.43], "O43": [2.4, 5.02, 1.35], "O44": [8.42, 0.02, 10.83], "O45": [0.68, 5.55, 8.78], "O46": [0.11, 0.12, 7.93], "O47": [1.96, 4.44, 5.77], "O48": [3.23, 2.32, 8.07], "O49": [1.15, 3.18, 3.33], "O50": [1.83, 8.14, 1.21], "O51": [6.68, 4.62, 6.57], "O52": [9.13, 4.09, 7.77], "O53": [2.13, 7.05, 7.15], "O54": [10.56, 2.51, 5.88], "O55": [5.52, 8.52, 10.67], "O56": [10.68, 3.56, 0.59], "O57": [6.91, 1.3, 4.12], "O58": [7.58, 6.55, 1.63], "O59": [3.23, 7.63, 9.7], "O60": [6.18, 4.54, 3.26], "O61": [4.07, 2.88, 2.43], "O62": [1.91, 1.2, 2.07], "Sc63": [10.06, 7.41, 4.41], "Sc64": [0.09, 4.18, 4.66], "Sc65": [9.51, 1.89, 0.65], "Sc66": [7.46, 0.83, 9.07], "Sc67": [2.32, 8.95, 3.33], "Sc68": [8.28, 4.92, 2.87], "Sc69": [6.18, 2.53, 2.78], "Sc70": [9.14, 7.6, 0.65], "Sc71": [4.33, 9.62, 9.21], "Sc72": [4.37, 3.19, 9.66], "Sc73": [5.67, 10.42, 3.31], "Sc74": [9.24, 10.09, 2.96], "Sc75": [8.39, 1.95, 5.29], "Sc76": [3.9, 1.34, 6.37], "Sc77": [4.17, 6.64, 8.16], "Sc78": [3.02, 3.25, 4.24], "Sc79": [0.97, 10.42, 0.84], "Sc80": [5.35, 4.88, 5.12], "Sc81": [6.25, 6.8, 0.02], "Sc82": [10.0, 2.2, 7.77], "Sc83": [7.33, 7.86, 3.26], "Sc84": [7.17, 3.7, -0.13], "Sc85": [10.22, 4.27, 10.02], "Sc86": [0.98, 6.3, 1.9], "Sc87": [4.82, 8.74, 5.77], "Sc88": [7.22, 7.95, 8.52], "Sc89": [1.62, 9.13, 6.96], "Sc90": [6.76, 10.26, 0.19], "Sc91": [7.28, 4.61, 8.44], "Sc92": [1.68, 3.15, 1.28], "Sc93": [10.01, 9.87, 9.41], "Sc94": [1.87, 1.11, 9.23], "Sc95": [1.27, 7.26, 10.09], "Sc96": [8.44, 5.31, 6.04], "Sc97": [4.36, 5.07, 1.99], "Sc98": [3.74, 8.54, 0.66], "Sc99": [0.73, 1.2, 3.98], "Sc100": [2.01, 4.13, 7.79], "Sc101": [3.73, 1.02, 1.32], "Sc102": [9.27, 10.05, 6.22], "Sc103": [10.61, 6.81, 7.54], "Sc104": [2.6, 6.42, 5.29], "F105": [5.63, 8.47, 4.0]}}, "gap_in_hse06_ev": 5.51, "gap_in_r2scan_ev": 4.24, "levels": [{"charges": "+1/0", "above_valence_edge_in_hse06_ev": 4.72, "below_conduction_edge_in_hse06_ev": 0.79, "above_valence_edge_in_r2scan_ev": 3.81, "notes_on_hse06": ["Here a carrier lies mainly on the film's atoms beyond the defect's first neighbours at charge 0, in a trap that the film has anyway or that the defect made."]}, {"charges": "0/−1", "above_valence_edge_in_hse06_ev": 4.93, "below_conduction_edge_in_hse06_ev": 0.58, "above_valence_edge_in_r2scan_ev": 4.11, "notes_on_hse06": ["Here a carrier lies mainly on the film's atoms beyond the defect's first neighbours at charge 0 and −1, in a trap that the film has anyway or that the defect made."]}], "states_in_hse06": [{"charge": "+1", "unpaired_electrons": 0, "lowest_of_the_charges_tried_at_fermi_levels": "below 4.72 eV", "formation_energy_in_hse06_ev": -3.84, "formation_energy_in_r2scan_ev": -3.05, "correction_included_in_hse06_ev": 0.09, "bonds_of_the_added_F": "Sc at 2.04, Sc at 2.06, Sc at 2.27 Å", "unpaired_electrons_tried_in_either_method": [0], "starts": {"HSE06": 1, "r²SCAN": 8}, "largest_force_ev_per_angstrom": 0.036, "relaxed_positions_of_atoms_that_moved_over_0.15_angstrom": {"O23": [3.93, 9.79, 2.41]}}, {"charge": "0", "unpaired_electrons": 1, "carriers": "some trapped elsewhere in the film", "lowest_of_the_charges_tried_at_fermi_levels": "above 4.72 eV and below 4.93 eV", "formation_energy_in_hse06_ev": 0.87, "formation_energy_in_r2scan_ev": 0.75, "bonds_of_the_added_F": "Sc at 2.07, Sc at 2.09, Sc at 2.38 Å", "atoms_with_most_spin": [{"atom": "Sc73", "spin": 0.4, "from_the_added_atom_angstrom": 2.4, "bonds": "O at 2.03, O at 2.13, O at 2.15, O at 2.18, F at 2.38, O at 2.50 Å"}, {"atom": "Sc69", "spin": 0.24, "from_the_added_atom_angstrom": 5.4, "bonds": "O at 2.02, O at 2.05, O at 2.12, O at 2.18, O at 2.27 Å"}, {"atom": "Sc101", "spin": 0.1, "from_the_added_atom_angstrom": 4.8, "bonds": "O at 2.00, O at 2.05, O at 2.06, O at 2.19, O at 2.19, O at 2.55 Å"}], "other_minima": [{"uncorrected_energy_over_this_in_hse06_ev": 0.05, "unpaired_electrons": 1}, {"uncorrected_energy_over_this_in_hse06_ev": 0.23, "unpaired_electrons": 1}], "unpaired_electrons_tried_in_either_method": [1], "starts": {"HSE06": 3, "r²SCAN": 12}, "largest_force_ev_per_angstrom": 0.019, "relaxed_positions_of_atoms_that_moved_over_0.15_angstrom": {"O2": [8.09, 6.54, 4.4], "O4": [9.35, 8.42, 2.7], "O6": [5.89, -0.07, 9.72], "O7": [10.46, 8.61, 5.98], "O8": [7.68, 9.4, 4.65], "O10": [7.05, 9.64, 2.03], "O12": [3.15, 9.99, 10.94], "O20": [0.99, 10.04, 3.03], "O22": [0.57, 8.47, 8.43], "O23": [4.02, 9.91, 2.34], "O24": [2.76, 8.71, 5.41], "O33": [5.84, 1.18, 1.29], "O34": [0.77, 3.01, 8.75], "O45": [0.44, 5.68, 8.86], "O53": [2.16, 6.53, 7.25], "O57": [7.25, 1.19, 3.92], "Sc63": [10.16, 7.34, 4.29], "Sc70": [9.19, 7.74, 0.75], "Sc73": [5.76, 10.51, 3.51], "Sc74": [8.78, 10.42, 2.96], "Sc84": [7.12, 3.57, -0.08], "Sc87": [4.71, 8.68, 5.9], "Sc89": [1.38, 9.53, 6.87], "Sc100": [1.91, 4.47, 7.79], "Sc101": [3.81, 0.91, 1.56], "Sc102": [8.93, 10.02, 6.1], "Sc103": [10.52, 6.93, 7.5], "F105": [5.36, 8.22, 3.99]}}, {"charge": "−1", "unpaired_electrons": 0, "carriers": "some trapped elsewhere in the film", "lowest_of_the_charges_tried_at_fermi_levels": "above 4.93 eV", "formation_energy_in_hse06_ev": 5.8, "formation_energy_in_r2scan_ev": 4.86, "correction_included_in_hse06_ev": 0.12, "bonds_of_the_added_F": "Sc at 2.07, Sc at 2.08, Sc at 2.42 Å", "trapped_pairs": [{"what": "a pair of electrons", "mainly_on": [{"atom": "Sc73", "share": 0.3, "from_the_added_atom_angstrom": 2.4, "bonds": "O at 2.04, O at 2.16, O at 2.17, O at 2.18, F at 2.42, O at 2.53 Å"}, {"atom": "Sc69", "share": 0.23, "from_the_added_atom_angstrom": 5.4, "bonds": "O at 2.05, O at 2.06, O at 2.15, O at 2.22, O at 2.43 Å"}, {"atom": "Sc101", "share": 0.19, "from_the_added_atom_angstrom": 4.7, "bonds": "O at 2.00, O at 2.12, O at 2.16, O at 2.19, O at 2.21, O at 2.78 Å"}]}], "other_minima": [{"uncorrected_energy_over_this_in_hse06_ev": 0.1, "unpaired_electrons": 2, "carriers": "some away from the defect"}, {"uncorrected_energy_over_this_in_hse06_ev": 0.24, "unpaired_electrons": 2}], "unpaired_electrons_tried_in_either_method": [0, 2], "starts": {"HSE06": 3, "r²SCAN": 18}, "largest_force_ev_per_angstrom": 0.029, "relaxed_positions_of_atoms_that_moved_over_0.15_angstrom": {"O1": [8.07, 3.19, 1.66], "O2": [8.08, 6.54, 4.41], "O4": [9.35, 8.43, 2.71], "O6": [5.92, -0.1, 9.67], "O7": [10.47, 8.59, 5.99], "O8": [7.73, 9.4, 4.65], "O10": [7.04, 9.68, 2.01], "O12": [3.21, 9.99, 10.99], "O13": [5.03, 10.59, 5.45], "O20": [1.03, 10.05, 3.0], "O21": [8.08, 4.73, 10.39], "O22": [0.56, 8.46, 8.45], "O23": [4.04, 9.81, 2.37], "O24": [2.77, 8.7, 5.41], "O26": [4.91, 6.92, 1.37], "O30": [8.01, 7.76, 10.42], "O33": [5.9, 1.49, 1.04], "O34": [0.77, 3.01, 8.72], "O45": [0.42, 5.68, 8.87], "O48": [3.35, 2.22, 8.04], "O53": [2.13, 6.55, 7.26], "O57": [7.3, 1.18, 3.91], "O61": [3.97, 2.98, 2.37], "Sc70": [9.21, 7.76, 0.77], "Sc73": [5.74, 10.5, 3.53], "Sc74": [8.78, 10.45, 2.96], "Sc81": [6.4, 6.62, 0.02], "Sc84": [7.01, 3.4, -0.01], "Sc87": [4.71, 8.67, 5.92], "Sc89": [1.39, 9.5, 6.89], "Sc90": [6.66, 10.45, 0.1], "Sc91": [7.22, 4.47, 8.49], "Sc100": [1.87, 4.5, 7.78], "Sc101": [3.89, 0.92, 1.72], "Sc102": [8.96, 10.02, 6.1], "Sc103": [10.49, 6.94, 7.51], "F105": [5.4, 8.16, 4.04]}}]}